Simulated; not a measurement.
{"formula": "RbCuAm2S4", "space_group": "Cmcm", "property": "band gap", "method": {"name": "HSE06, without phonons or spin–orbit coupling", "program": "our DFT code", "known_error": "We have no test on such magnets, and in our tests on four magnetic dioxides of actinides HSE06 missed the measured gap by 0.3 eV on average."}, "notes": ["With americium this gap may depend on the code: in our one test, of its diiodide, VASP's was 0.4 eV narrower than our DFT code's.", "HSE06 with spin–orbit coupling isn't set up here for magnets.", "Spin–orbit coupling, which is left out, splits a partly filled f shell, and may change this gap markedly.", "The remaining notes are on the crystal's structure and ground state.", "Nearly all the compounds of Am from which the hull is built are copies of like elements' compounds, so a missing competing phase is likelier than usual.", "A partly filled 5f shell has several states in r²SCAN, and a calculation can end in one that is up to 0.1 eV per atom above the lowest, with another gap and another ranking of the magnetic orders. In our tests against measurement, r²SCAN bound trivalent americium too weakly, by about 0.8 eV for each Am atom, and tetravalent by 0.4. So it can make americium divalent where it really isn't.", "The ground state's moments on americium are the spins alone, without the orbital moments that spin–orbit coupling brings. In trivalent americium, the usual kind, the orbital moment cancels the spin, so americium may really have no moment.", "r²SCAN puts the filled 5f levels of americium too high and the empty ones too low, which can close a gap, and then makes its magnetic order unreliable.", "r²SCAN can give a metal moments that are too large, or that the real one lacks, and can choose the wrong order."], "caution": "The crystal's structure or ground state is in some doubt; see the notes after the results.", "structure": {"cell": {"a": 4.049, "b": 13.946, "c": 13.879}, "sites": [["Rb", "4c", 0, 0.1036, 0.25], ["Cu", "4c", 0, 0.8323, 0.25], ["Am", "8f", 0, 0.3659, 0.0582], ["S", "4a", 0, 0, 0], ["S", "4c", 0, 0.4184, 0.25], ["S", "8f", 0, 0.2592, 0.6118]], "relaxed_in": "r²SCAN", "starting_structure": "a guess, made by putting other elements into another crystal's structure, with its cell estimated from like compounds, by learned potentials and a fit to DFT's volumes"}, "values": {"band_gap_eV": 0.67, "gap_type": "direct", "valence_top_at": "Γ", "conduction_bottom_at": "Γ", "least_direct_gap_eV": 0.67, "band_gap_with_spin_orbit_eV": null}, "ground_state": {"method": "r²SCAN", "program": "our DFT code", "energy_above_hull_meV_per_atom": 0, "band_gap_eV": 0.0, "band_gap_with_spin_orbit_eV": 0.0, "magnetic_order": "ferromagnetic"}, "notes_on_the_results": {"notes": ["Both edges belong to the majority spin.", "The structure was relaxed as a metal's, since r²SCAN leaves it no gap.", "The remaining notes are on the crystal's structure and ground state.", "Spin–orbit coupling takes the ground state's density of states at the Fermi level from 0.61 to 0.81 per eV per atom. So large a change may come from a sharp peak, and is then unreliable."]}, "run_times": {"this_property": ["Our DFT code, HSE06 single point with band energies, 3 runs (16 atoms, 40 k-points, spin-polarised): from 9.5 min (bands at 10 k-points) to 48 min (bands at 4 k-points) on 32 vCPUs (Intel Xeon), summing to 99 min.", "Our DFT code, PBEsol+U single point, 2 runs (16 atoms, 12 k-points, spin-polarised): 27 s to 3.6 min each on 4 vCPUs (Intel Xeon).", "Our DFT code, PBEsol+U search for the lowest filling of the orbitals (16 atoms, 12 k-points, spin-polarised, light settings): 7.2 min on 4 vCPUs (Intel Xeon).", "Together these used 53 vCPU-hours."]}}